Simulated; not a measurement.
{"formula": "Cs4SrI6", "space_group": "R-3c", "property": "relaxed structure and formation energy", "method": {"name": "r²SCAN+rVV10", "program": "our DFT code"}, "notes": ["A learned potential took the relaxation's first steps, and DFT finished it. No distortion of lower symmetry was looked for, except any that an order of spins or orbitals brings, so the crystal may be unstable against one.", "The values with spin–orbit coupling rest on a further run, with no atom moved. All the others leave it out. In our tests on six compounds, our DFT code and VASP differed by 0.01 eV per atom on average in the coupling's effect on the formation energy.", "The hull is built from a list of measured and predicted phases of these elements, in the same method. Most of those were relaxed by a learned potential and then loosely by DFT, which in a few left the potential's cell as it was.", "A label such as Cs1 counts that element's sites, in the structure's order.", "The formation energy is relative to bcc Cs, fcc Sr (ferromagnetic in r²SCAN+rVV10, unlike the real metal; the moments lower that metal by about 8 meV per Sr atom) and solid I₂.", "Our list of phases has no other structure of this formula, so none was compared.", "The gap of a halide in r²SCAN+rVV10 is typically 25 to 35% too narrow, by our tests.", "With spin–orbit coupling a gap in r²SCAN+rVV10 is usually too narrow, so it needn't be nearer the real one than the gap without."], "caution": "Some of these results are doubtful; see the notes after them.", "values": {"formation_energy_eV_per_atom": -1.847, "energy_above_hull_meV_per_atom": 4, "cohesive_energy_eV_per_atom": 3.1, "band_gap_eV": 4.42, "gap_is_direct": true, "least_direct_gap_eV": 4.42, "density_g_per_cm3": 4.1, "volume_Å3_per_atom": 50.88, "magnetic_order": "none", "formation_energy_with_spin_orbit_eV_per_atom": -1.833, "band_gap_with_spin_orbit_eV": 4.11, "least_direct_gap_with_spin_orbit_eV": 4.11, "dimensions_of_bonding": 3, "is_polar": false, "nearest_neighbours_Å": {"Sr–I": 3.27, "Cs–I": 3.78}, "neighbours": {"Cs1": "6 I at 3.78 Å [distorted CsI₆ trigonal prism]", "Cs2": "8 I at 3.91 to 4.04 Å", "Sr": "6 I at 3.27 Å [SrI₆ octahedron]", "I": "1 Sr at 3.27 Å and 5 Cs at 3.78 to 4.04 Å"}, "lowest_mixture_of_other_formulas": [{"formula": "CsI", "space_group": "Pm-3m", "share_of_atoms": 0.636, "formation_energy_eV_per_atom": -1.802, "structure_is_from": "the Materials Project"}, {"formula": "CsSr2I5", "space_group": "P2_1/c", "share_of_atoms": 0.364, "formation_energy_eV_per_atom": -1.937, "structure_is_from": "the Materials Project"}], "energy_above_that_mixture_meV_per_atom": 4}, "structure": {"cell": {"a": 14.546, "c": 18.325}, "sites": [["Cs", "6a", 0, 0, 0.25], ["Cs", "18e", 0.3791, 0, 0.25], ["Sr", "6b", 0, 0, 0], ["I", "36f", 0.0316, 0.1969, 0.3965]], "relaxed_in": "r²SCAN+rVV10", "before_relaxation": {"source": "a calculated one from the Alexandria database", "space_group": "R-3c", "cell": {"a": 14.953, "c": 18.732}, "sites": [["Cs", "6a", 0, 0, 0.25], ["Cs", "18e", 0.3766, 0, 0.25], ["Sr", "6b", 0, 0, 0], ["I", "36f", 0.0297, 0.1928, 0.3975]]}}, "notes_on_the_results": {"notes": ["The relaxed crystal is itself among the listed phases, one from Alexandria.", "No moments survive from a start with parallel spins.", "The band gap is direct, at Γ.", "Its band edges weren't searched for again with spin–orbit coupling, so its gap with that may be too wide."], "on_the_method": {"known_error": "On compounds with a large volume per atom in our tests, it missed measured formation enthalpies by 0.06 eV per atom and volumes by 1.7% on average. Its competing phases and elements may have used any of our builds. Put on one zero, their energies agreed within 0.13 meV per atom in nine of ten, but about one magnetic run in fifty ended in another state."}}, "run_times": {"relaxation_and_ground_state": ["The learned potential PET-MAD, first guess at the structure, which DFT may not use (22 atoms): 9 s on 4 vCPUs (AMD EPYC).", "Our DFT code, r²SCAN+rVV10 single point (22 atoms, 3×3×3 k-mesh, spin-polarised): 10 s on 16 vCPUs (AMD EPYC).", "Our DFT code, r²SCAN+rVV10 single point (22 atoms, 2×2×2 k-mesh): 29 s on 4 vCPUs (Intel Xeon).", "Our DFT code, r²SCAN+rVV10 relaxation, 2 runs (22 atoms): 15 s (50 k-points, 2 steps) and 32 s (3×3×3 k-mesh, 6 steps) on 16 vCPUs (Intel Xeon).", "Our DFT code, r²SCAN+rVV10 single point with band energies, 2 runs (22 atoms, 3×3×3 k-mesh): 6 s (bands at 3 k-points) and 30 s (bands at 24 k-points) on 16 vCPUs.", "Our DFT code, r²SCAN+rVV10+SOC single point with band energies (22 atoms, 2×2×2 k-mesh, bands at 8 k-points): 16 s on 16 vCPUs (AMD EPYC).", "Together these used 32 vCPU-minutes."]}}